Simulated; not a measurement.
{"formula": "TlNiO3", "space_group": "P2_1/c", "property": "band gap", "method": {"name": "HSE06, without phonons or spin–orbit coupling, but for the values that name the coupling", "program": "dft", "known_error": "In our tests on 44 magnetic insulators of 3d metals, HSE06 missed the measured gap, mostly an edge of absorption, by 0.7 eV on average, and was usually too wide."}, "notes": ["The least direct gap is taken within one spin.", "HSE06's band edges were sought on its k-mesh, at points where the ground state's bands lie at or near their edges, and where its own levels pointed to a narrower gap. So a place that symmetry doesn't fix is usually taken from those bands, and is only rough.", "HSE06 can hold up moments and open a false gap in a compound that is really a metal, as many with one d electron or a mixed valence are.", "That is with the moments along c, and is only an estimate, since a magnet's band edges may be other states in the two methods.", "Coordinates of k are in the reciprocal axes of the conventional cell.", "The remaining notes are on the crystal's structure and ground state.", "r²SCAN+U can choose the wrong magnetic order, or give one to a crystal that really has none."], "values": {"band_gap_eV": 1.13, "gap_type": "indirect", "valence_top_at": "zone-boundary point k = (0.5, 0, −1)", "conduction_bottom_at": "near k = (0.11, 0.01, 0.19)", "least_direct_gap_eV": 1.4, "least_direct_gap_at": "zone-boundary point k = (0.5, 0, −1)", "band_gap_with_spin_orbit_eV": 1.13, "sizes_of_the_largest_moments_within_atomic_spheres_μB": {"Ni": 1.61}}, "structure": {"cell": {"a": 5.262, "b": 5.383, "c": 9.226, "beta": 124.81}, "sites": [["Tl", "4e", 0.2328, 0.0498, 0.7485], ["Ni", "2a", 0, 0, 0], ["Ni", "2d", 0.5, 0, 0.5], ["O", "4e", 0.1572, 0.1969, 0.4464], ["O", "4e", 0.2487, 0.7128, 0.4403], ["O", "4e", 0.3647, 0.0454, 0.2603]], "relaxed_in": "r²SCAN+U (U = 2.4 eV on Ni)", "starting_structure": "a measured one from the Crystallography Open Database"}, "ground_state": {"method": "r²SCAN+U", "program": "dft", "energy_above_hull_meV_per_atom": 49, "band_gap_eV": 0.3, "band_gap_with_spin_orbit_eV": 0.3, "magnetic_order": "ferromagnetic"}, "notes_on_the_results": {"notes": ["Both edges belong to the majority spin.", "Spin–orbit coupling doesn't change the gap in r²SCAN+U on this structure, and so is taken not to change HSE06's.", "The coupling changes the ground state's gap by at most a third, and on average narrows its direct gaps by under a third of the least one, so the bands are taken not to be inverted by it.", "The remaining notes are on the crystal's structure and ground state.", "The gap depends on the magnetic order: on the k-points of the final runs in r²SCAN+U, an order with opposed spins at +18.0 meV per Ni has a gap about 0.6 eV wider than the given order's."]}, "run_times": {"this_property": ["HSE06 single point with band energies (20 atoms, 36 k-points, bands at 10 k-points, spin-polarised): 59 s on 16 vCPUs (AMD EPYC)."]}}